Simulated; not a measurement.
{"formula": "CsLiMnI4", "space_group": "P2_1/m", "property": "magnetic ground state among collinear orders", "method": {"name": "r²SCAN+U+rVV10 (U = 1.7 eV on Mn)", "program": "dft", "known_error": "On oxides and halides with a U in our tests, it told rightly whether a magnet has a net moment or is an antiferromagnet in 158 of 184, missed measured ordered moments by 0.3 μB on average, and gave an order to 10 of 11 that really have none. Its competing phases and elements may have used any of our builds. Put on one zero, their energies agreed within 0.13 meV per atom in nine of ten, but about one magnetic run in fifty ended in another state."}, "notes": ["The moments are spins alone, and a site's is that within a sphere whose radius is about 0.4 of its atom's shortest bond.", "The values with spin–orbit coupling rest on a further run, with no atom moved and the spins started along c. All the others leave it out.", "In our tests on five chlorides and bromides, the gap in r²SCAN with a U was up to 1.5 eV too narrow.", "With spin–orbit coupling a gap in r²SCAN+U+rVV10 is usually too narrow, so it needn't be nearer the real one than the gap without."], "caution": "Some of these results are doubtful; see the notes after them.", "structure": {"cell": {"a": 6.933, "b": 8.09, "c": 10.323, "beta": 106.59}, "sites": [["Cs", "2e", 0.2559, 0.25, 0.4272], ["Li", "2e", 0.3696, 0.25, 0.9988], ["Mn", "2e", 0.7091, 0.25, 0.8162], ["I", "2e", 0.8327, 0.25, 0.5918], ["I", "2e", 1.0006, 0.25, 0.0511], ["I", "4f", 0.4328, 0.0009, 0.7936]], "relaxed_in": "r²SCAN+U+rVV10 (U = 1.7 eV on Mn)", "starting_structure": "a calculated one from the Alexandria database"}, "values": {"magnetic_order": "antiferromagnetic", "kind_of_order_is_decided_in_this_method": true, "net_moment_μB_per_formula_unit": 0.0, "site_moments_μB": {"Mn": [4.49, -4.49]}, "with_spin_orbit": {"sizes_of_spin_moments_μB": {"Mn": 4.49}}, "without_it_on_the_same_k_points": {"sizes_of_spin_moments_μB": {"Mn": 4.49}}, "list_of_orders": [{"order": "spins opposed in all of the Mn–Mn pairs at 6.19 Å, none at 6.74 Å, all at 6.93 Å and all at 7.52 Å", "energy_meV_per_magnetic_atom": -1.4}, {"order": "the ground state's order (spins opposed in all of the Mn–Mn pairs at 6.19 Å, all at 6.74 Å, none at 6.93 Å and all at 7.52 Å)", "energy_meV_per_magnetic_atom": -1.3}, {"order": "spins opposed in half of the Mn–Mn pairs at 6.19 Å, half at 6.74 Å, none at 6.93 Å and half at 7.52 Å", "energy_meV_per_magnetic_atom": -1.0}, {"order": "spins opposed in half of the Mn–Mn pairs at 6.19 Å, half at 6.74 Å, all at 6.93 Å and half at 7.52 Å", "energy_meV_per_magnetic_atom": -1.0}, {"order": "parallel spins", "energy_meV_per_magnetic_atom": 0}]}, "ground_state": {"method": "r²SCAN+U+rVV10", "program": "dft", "energy_above_hull_meV_per_atom": 48}, "notes_on_the_results": {"notes": ["By their coarse meshes of k-points, the list's energies can be several meV off.", "Spins are opposed in all of the Mn–Mn pairs at 6.19 Å and in all at 6.74 Å. The spins form alternating (010) layers, 4.0 Å apart. With its spins parallel, the net moment is 5.00 μB per formula unit, which counts the spin outside the spheres too.", "This is the lowest state found from ten collinear starts. The list's distances and energies, per Mn, are from rougher runs with fewer k-points, on the structure relaxed from parallel spins. With the full k-points, and relaxed only where that promised a gain, this state lies 1.3 meV per Mn below parallel spins. Relaxing this order promised next to no gain, so its structure is the one to which the parallel start relaxed. The order that is lowest in the list has no final run to set against this one, so the pattern of the opposed spins is in doubt. The list leaves out further states, from −1.0 up."]}}